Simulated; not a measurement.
{"fragment": "AlH(N(CH3)3)", "formula": "AlC3H10N", "face": "Al₃Ti(110)", "about": "Part of a network of reactions for the thermal atomic layer deposition of Al3Ti on itself. The slab was cut from the crystal at rev-vdW-DF2's lattice (a = 3.833, c = 8.610 Å), and is 8.1 Å thick, with its lowest 57% of atoms held and Al outermost. In rev-vdW-DF2 it had the lowest surface energy of 23 endings of 9 low-index faces that aren't polar, each in its smallest cell, at chemical potentials midway between those of the film's equilibria with its two neighbouring solids. In rev-vdW-DF2's tests of this slab with Cl, CO and an adatom, a finer k-mesh than the energies' moved an energy of adsorption by up to 0.03 eV (1.9%), a wider cell (where the site was the same) by 0.007 eV (0.5%), and more held layers by 0.07 eV (4.5%), where the percentages are of those energies' mean size.", "method": "Plane-wave PAW DFT. rev-vdW-DF2 made the structures and vibrations, from starts that learned potentials proposed, and r²SCAN+rVV10, optB88-vdW and RPBE are single points on those structures. optB88-vdW is close kin to rev-vdW-DF2, so their agreement shows little, and RPBE has no dispersion, so it binds large fragments too weakly. A star marks what is adsorbed. Each fragment is alone in its cell on a clean face, where a film that grows is crowded and rough. Energies are electronic, with no zero-point energy unless they say so. The slab is Al66Ti18, with its lowest 48 atoms held, in a cell of 1.40 nm² by 27.5 Å, with a dipole correction. Its k-mesh is 2×2 shifted for structures and 3×3 shifted for energies, which are extrapolated from a Gaussian smearing of 0.2 eV. Each energy had a search for lower electronic states. rev-vdW-DF2's also tested for a magnet, and the other methods have spin only where it found one. Free molecules and solids were relaxed in rev-vdW-DF2 too, in cells and meshes of their own, and each method has one cutoff for them and the slab. Atoms count as bonded within 1.22 times the sum of their covalent radii plus 0.1 Å, and hollows of different stacking aren't told apart. Wavenumbers are with the slab held still, so by the reduced mass the stretch of a bond to one of its atoms is too low, by up to about half where that atom is much the lighter.", "search": "The learned potential PET-MAD relaxed 112 starts, which were made by docking it at random sites. It then tried 96 changes to the lowest. Another learned potential relaxed 144 more starts. DFT relaxed 5 of the proposed structures.", "known_errors": ["Against 9 binding energies of H, O and small molecules on Ru, Rh and Ir, derived from measurements, the mean absolute error was 0.33 eV (29% of the mean size) in rev-vdW-DF2, 0.49 (43%) in r²SCAN+rVV10, 0.33 (29%) in optB88-vdW and 0.29 (25%) in RPBE. In rev-vdW-DF2, all of them were too strong. RPBE's error is mostly that of NH₃ and two alkanes, which it binds too weakly or not at all. In rev-vdW-DF2, 7 differences between them of over 0.2 eV (0.61 on average) were 25% off, and 100% had the right sign. So rev-vdW-DF2 missed our pass mark (0.2 eV and 25%, with differences under 50% off and 85% right in sign). Trends between faces are barely tested. No measured case had a halogen, a precursor or a large ligand, or was on Mo or a compound.", "In all 26 whole reactions that were checked against tabulated enthalpies (of metal halides, carbonyls and RuO₄), all four methods put the way from the gaseous precursor to the film too far uphill, by a mean 1.6 to 1.9 eV a molecule (47% to 57% of the mean size). Their spread doesn't show this error, and how it's shared among the steps is unknown.", "A random 75 early fragments were searched again, about three times as hard and from another seed. In rev-vdW-DF2 that found a state over 0.1 eV lower (3% of a mean formation energy) in 6 of them, by at most 0.8 eV. The larger ones among them had had about 50 to 65 starts on PET-MAD, where later ones have 112."], "first_starts_that_became_something_else_on_PET-MAD": {"Al(N(CH3)3)* + H*": 8}, "formation_energy_eV": {"reaction": "Al(solid) + 3 CH4(g) + NH3(g) → AlH(N(CH3)3)* + 2.5 H2(g)", "rev-vdW-DF2": 1.47, "r²SCAN+rVV10": 1.64, "optB88-vdW": 1.37, "RPBE": 2.84, "range": "1.47 eV, 80% of their mean size (0.27 eV without RPBE)", "signs": "agree"}, "in_rev-vdW-DF2": {"bonded": "Al to 3 Al and 1 Ti; H to 1 Al", "bonds_to_the_slab_Å": {"Al1–Ti(s)": [2.59], "Al1–Al(s)": [2.62, 2.8, 2.92], "H15–Al(s)": [1.89]}, "own_bonds_Å": {"Al1–N6": 2.08, "C2–N6": 1.49, "N6–C7": 1.49, "N6–C11": 1.49, "Al1–H15": 1.74}, "bader_charge_e": -0.23, "bader_charges_e": {"Al1": 0.69, "C2": 0.27, "N6": -1.14, "C7": 0.28, "C11": 0.28}, "work_function_eV": {"clean": 4.3, "with_it": 3.05}, "d_band_centre_of_the_bonded_atoms_when_clean_eV": 1.23, "largest_move_of_a_slab_atom_Å": 0.15, "wavenumbers_cm-1": "46 62 68 99 132 172 219 243 275 293 300 342 412 413 494 526 794 930 976 980 1032 1078 1080 1210 1221 1227 1295 1387 1389 1421 1423 1429 1432 1448 1451 1458 2918 2923 2927 2996 2999 3007 3019 3037 3042", "structure_Å": "Al1 0.00 0.00 1.23; C2 -2.14 0.75 3.14; H3 -2.82 0.22 2.47; H4 -2.02 1.78 2.78; H5 -2.56 0.77 4.16; N6 -0.81 0.08 3.15; C7 0.13 0.84 4.01; H8 1.11 0.33 4.01; H9 0.25 1.85 3.61; H10 -0.26 0.89 5.04; C11 -0.97 -1.30 3.68; H12 -0.01 -1.82 3.66; H13 -1.69 -1.85 3.05; H14 -1.36 -1.25 4.72; H15 1.15 -1.20 1.75; Ti(s) -0.39 0.15 -1.33; Al(s) -1.71 -1.99 -0.03; Al(s) 1.02 2.33 0.06; Al(s) 1.10 -2.09 0.08"}, "run_times": ["a search for a fragment's poses with the learned potential PET-MAD (99 atoms): 569 s on 16 vCPUs (AMD EPYC).", "relaxations with a learned potential, and not DFT (99 atoms): 23 s on one shared H100.", "rev-vdW-DF2 relaxation of a slab, 6 runs (84 to 99 atoms): 22 to 750 s each on 16 vCPUs (AMD EPYC, Intel Xeon).", "rev-vdW-DF2 single point on a slab, with a search for lower electronic states, 3 runs (84 to 99 atoms): 15 to 461 s each on 16 vCPUs (AMD EPYC, Intel Xeon).", "r²SCAN+rVV10 single point on a slab, with a search for lower electronic states, 2 runs (84 to 99 atoms): 85 to 245 s each on 16 vCPUs (AMD EPYC, Intel Xeon).", "optB88-vdW single point on a slab, with a search for lower electronic states, 2 runs (84 to 99 atoms): 29 to 160 s each on 16 vCPUs (AMD EPYC, Intel Xeon).", "RPBE single point on a slab, with a search for lower electronic states, 2 runs (84 to 99 atoms): 21 to 158 s each on 16 vCPUs (AMD EPYC, Intel Xeon).", "rev-vdW-DF2 force constants of an adsorbate by finite differences in the DFT code, 3 runs (99 atoms): 344 to 576 s each on 16 vCPUs (AMD EPYC, Intel Xeon)."]}